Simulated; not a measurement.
{"material": "amorphous Hf₀.₉B₀.₁O₁.₄₂N₀.₃₅ on Si", "family": "amorphous insulators on silicon, germanium and other cubic channels", "design": {"channel": "Si", "host": "Hf", "guest": "B", "share": 0.1, "nitrogen": 0.2}, "what": "one periodic stack of amorphous Hf₀.₉B₀.₁O₁.₄₂N₀.₃₅ and Si(001), with two interfaces", "formula": "Hf38B4N18O71Si88", "method": "A stack is periodic, with two abrupt interfaces on Si(001), and has no native oxide, interlayer, hydrogen or fixed charge. The insulator has just enough extra anions to take the electrons of the faces' cut bonds. The insulator was melted and quenched between the faces by the learned potential PET-MAD, with every mass set to 25 u, under restraints that keep the channel whole, its back bonds free of anions, the anions apart and the film unpolarised. Then r²SCAN relaxed it for up to about eight steps at one k-point, with the channel's inner planes held, and lined up the two sides by the potentials at their atoms. The insulator's edges are medians over 6 cells of the glass alone, which PET-MAD quenched and r²SCAN relaxed. They are from PBE0 with 1/ε∞ of exact exchange, in one snapshot of PET-MAD's zero-point and 300 K vibrations. The channel's edges are HSE06's at r²SCAN's lattice, with the valence edge raised as spin–orbit coupling raises r²SCAN's. The code is our DFT code, but for the channel's lattice and spin–orbit shift and the glass's ε∞, which are VASP's.", "check_against_measurements": {"summary": "This method failed its check, against internal photoemission from one group on 12 channels and photoemission from seven groups on silicon. Between channels, a change in the insulator's conduction edge over the channel's valence edge was 0.68 eV off (root mean square), where 0.5 was allowed and predicting no change gives 0.70. A change of insulator was 0.69 eV off for electrons, against 0.64, and 0.87 for holes, against 0.92. Without silica, both were about twice as far off as predicting no change. Against internal photoemission, the conduction edges of insulators other than silica lay 0.5 eV too low on silicon, on average, and 0.5 eV too high on germanium. Barriers for holes were 0.7 eV too high on average, and Al₂O₃'s and HfO₂'s on silicon 0.9 to 2.3 eV too high. Nine of the alloy channels weren't compared, SiGe among them. The channel's gap, which the barrier for electrons subtracts, is unchecked, as are the density, the permittivity and the bonds.", "properties": {}}, "caveats": ["The potential feels no long-range field, and it sets where the ions near the interface end up, and so the interface's dipole. Melting eight pairs again in r²SCAN moved their mean barriers by up to 0.7 eV, and the standard errors leave that out.", "A stack has a gap if r²SCAN gives it over 0.3 eV at its one k-point. The others are averaged in, and the mean is unsound if they are the majority.", "By our own rule, a cell is partly crystallised if its cations' strongest Bragg peak is over half a perfect crystal's. Glassy ones have 0.15 to 0.4 of it, and some lie between.", "The hybrid's gaps of these glasses can miss those of real films by about 2 eV either way. Silica's is 9.9 eV against a measured 8.9 (Afanas'ev and Stesmans, 2000)."], "against_photoemission": "This very pair wasn't compared. In the check's HfO₂ on Si, the insulator's conduction edge over the channel's valence edge is 0.65 eV below the median of 3 series of measurements (whose values span 0.1 eV), and the barrier for holes is 1.12 eV above the median of 6 series of measurements (whose values span 0.6 eV). In the check's Hf₀.₉Si₀.₁O₂ on Si, the insulator's conduction edge over the channel's valence edge is 0.25 eV below one group's measured value, and the barrier for holes is 0.63 eV above one group's measured value. Nitrogen moves the valence edge, and this design may miss by another amount.", "this_stack": {"electron_barrier_ev": 1.768, "hole_barrier_ev": 1.91, "r2scan_gap_at_one_k_point_ev": 0.288}, "mean_of_all_stacks": {"electron_barrier_ev": 1.328, "hole_barrier_ev": 2.351, "percent_with_a_gap": 90.0}, "partly_crystallised": false, "strongest_bragg_peak_of_the_cations": 0.289, "mean_atom_of_the_channel_faces": {"bonds_to_insulator_anions": 1.875, "bonds_to_insulator_cations": 0.062, "bonds_along_the_face": 0.125, "share_with_under_four_bonds": 0.062}, "largest_force_left_ev_angstrom": 0.141, "quench_ps": 13.8, "structure_from_learned_potential": {"lattice_angstrom": [[10.88, 0.0, 0.0], [0.0, 10.88, 0.0], [0.0, 0.0, 30.66]], "sites_fractional": [["Si", 0.9569, 0.9799, 0.443], ["Si", 0.3318, 0.2892, 0.4516], ["Si", 0.0139, 0.5159, 0.4532], ["Si", 0.2277, 0.723, 0.4455], ["Si", 0.5142, 0.0154, 0.4395], ["Si", 0.7177, 0.2361, 0.4425], ["Si", 0.484, 0.4585, 0.4429], ["Si", 0.7713, 0.7511, 0.4393], ["Si", 0.135, 0.3675, 0.4114], ["Si", 0.3772, 0.1321, 0.3984], ["Si", 0.1219, 0.8768, 0.4034], ["Si", 0.3769, 0.6174, 0.4028], ["Si", 0.6206, 0.3699, 0.3933], ["Si", 0.8652, 0.1283, 0.3983], ["Si", 0.6241, 0.8668, 0.3991], ["Si", 0.8857, 0.6137, 0.3975], ["Si", 0.0061, 0.2518, 0.3592], ["Si", 0.2467, 0.0015, 0.3573], ["Si", 0.0033, 0.751, 0.3553], ["Si", 0.2466, 0.4941, 0.3587], ["Si", 0.4973, 0.2473, 0.3513], ["Si", 0.746, 0.9975, 0.3544], ["Si", 0.496, 0.7449, 0.356], ["Si", 0.7511, 0.4993, 0.3541], ["Si", 0.125, 0.125, 0.3105], ["Si", 0.375, 0.375, 0.3105], ["Si", 0.125, 0.625, 0.3105], ["Si", 0.375, 0.875, 0.3105], ["Si", 0.625, 0.125, 0.3105], ["Si", 0.875, 0.375, 0.3105], ["Si", 0.625, 0.625, 0.3105], ["Si", 0.875, 0.875, 0.3105], ["Si", 0.0, 0.0, 0.2661], ["Si", 0.25, 0.25, 0.2661], ["Si", 0.0, 0.5, 0.2661], ["Si", 0.25, 0.75, 0.2661], ["Si", 0.5, 0.0, 0.2661], ["Si", 0.75, 0.25, 0.2661], ["Si", 0.5, 0.5, 0.2661], ["Si", 0.75, 0.75, 0.2661], ["Si", 0.125, 0.375, 0.2218], ["Si", 0.375, 0.125, 0.2218], ["Si", 0.125, 0.875, 0.2218], ["Si", 0.375, 0.625, 0.2218], ["Si", 0.625, 0.375, 0.2218], ["Si", 0.875, 0.125, 0.2218], ["Si", 0.625, 0.875, 0.2218], ["Si", 0.875, 0.625, 0.2218], ["Si", 0.0, 0.25, 0.1774], ["Si", 0.25, 0.0, 0.1774], ["Si", 0.0, 0.75, 0.1774], ["Si", 0.25, 0.5, 0.1774], ["Si", 0.5, 0.25, 0.1774], ["Si", 0.75, 0.0, 0.1774], ["Si", 0.5, 0.75, 0.1774], ["Si", 0.75, 0.5, 0.1774], ["Si", 0.125, 0.125, 0.1331], ["Si", 0.375, 0.375, 0.1331], ["Si", 0.125, 0.625, 0.1331], ["Si", 0.375, 0.875, 0.1331], ["Si", 0.625, 0.125, 0.1331], ["Si", 0.875, 0.375, 0.1331], ["Si", 0.625, 0.625, 0.1331], ["Si", 0.875, 0.875, 0.1331], ["Si", 0.0022, 0.0029, 0.0871], ["Si", 0.2469, 0.2489, 0.0872], ["Si", 0.9988, 0.5031, 0.0861], ["Si", 0.2495, 0.7484, 0.0886], ["Si", 0.5012, 0.0047, 0.0876], ["Si", 0.7481, 0.2492, 0.0884], ["Si", 0.5037, 0.5014, 0.0885], ["Si", 0.7497, 0.7495, 0.0873], ["Si", 0.1218, 0.373, 0.0415], ["Si", 0.3795, 0.1322, 0.0416], ["Si", 0.124, 0.8687, 0.0428], ["Si", 0.3818, 0.63, 0.0445], ["Si", 0.6264, 0.3756, 0.0436], ["Si", 0.8788, 0.1352, 0.0427], ["Si", 0.6307, 0.8823, 0.0434], ["Si", 0.8725, 0.6286, 0.0398], ["Si", 0.9657, 0.2863, 0.9933], ["Si", 0.2742, 0.9764, 0.0038], ["Si", 0.9799, 0.7714, 0.993], ["Si", 0.272, 0.4846, 0.0035], ["Si", 0.4809, 0.2843, 0.9958], ["Si", 0.781, 0.9854, 1.0], ["Si", 0.4877, 0.7773, 0.9996], ["Si", 0.7603, 0.4848, 0.9969], ["O", 0.3742, 0.7851, 0.5815], ["O", 0.8475, 0.0434, 0.6813], ["O", 0.4164, 0.744, 0.7555], ["O", 0.3769, 0.8783, 0.9818], ["Hf", 0.4333, 0.8519, 0.9053], ["O", 0.7537, 0.5478, 0.5692], ["O", 0.0219, 0.6143, 0.6866], ["O", 0.1298, 0.7691, 0.809], ["N", 0.1523, 0.3444, 0.5633], ["O", 0.5223, 0.7438, 0.8627], ["O", 0.8808, 0.882, 0.9835], ["Hf", 0.7507, 0.3082, 0.743], ["Hf", 0.0792, 0.1706, 0.7771], ["O", 0.4897, 0.0327, 0.9038], ["Hf", 0.6492, 0.1928, 0.6135], ["N", 0.975, 0.4417, 0.6146], ["B", 0.1137, 0.0134, 0.595], ["Hf", 0.0375, 0.2615, 0.6067], ["O", 0.895, 0.8016, 0.6525], ["Hf", 0.6552, 0.1468, 0.9113], ["O", 0.9843, 0.6826, 0.5839], ["Hf", 0.0815, 0.7052, 0.752], ["O", 0.9488, 0.835, 0.7335], ["O", 0.1771, 0.7961, 0.7022], ["Hf", 0.7747, 0.6197, 0.8119], ["O", 0.5407, 0.2416, 0.9504], ["O", 0.5231, 0.249, 0.5667], ["O", 0.6168, 0.3718, 0.6302], ["N", 0.4344, 0.9773, 0.485], ["O", 0.9837, 0.0377, 0.804], ["O", 0.2017, 0.6086, 0.6113], ["O", 0.5614, 0.2654, 0.7769], ["O", 0.9622, 0.0456, 0.4903], ["O", 0.462, 0.5342, 0.6613], ["N", 0.9521, 0.4998, 0.5036], ["N", 0.369, 0.289, 0.6356], ["O", 0.5936, 0.6257, 0.7857], ["Hf", 0.8064, 0.4472, 0.9068], ["Hf", 0.3453, 0.88, 0.7167], ["O", 0.1054, 0.093, 0.7157], ["O", 0.1133, 0.2991, 0.6689], ["Hf", 0.2878, 0.2858, 0.8472], ["N", 0.4189, 0.9442, 0.8363], ["O", 0.7497, 0.2892, 0.8901], ["B", 0.2808, 0.4935, 0.7522], ["N", 0.535, 0.7479, 0.948], ["O", 0.2028, 0.5563, 0.964], ["O", 0.0044, 0.2088, 0.9495], ["O", 0.1763, 0.1183, 0.6142], ["Hf", 0.0232, 0.4543, 0.8061], ["Hf", 0.017, 0.4259, 0.7011], ["O", 0.6142, 0.7721, 0.605], ["O", 0.2654, 0.9677, 0.7677], ["O", 0.8422, 0.3861, 0.69], ["O", 0.7713, 0.6057, 0.6529], ["Hf", 0.4929, 0.3501, 0.6843], ["Hf", 0.5547, 0.5988, 0.9102], ["Hf", 0.5216, 0.6325, 0.7142], ["Hf", 0.5389, 0.4432, 0.7925], ["Hf", 0.7512, 0.5001, 0.5058], ["B", 0.4506, 0.0505, 0.8612], ["Hf", 0.0773, 0.7283, 0.6361], ["O", 0.0292, 0.7294, 0.9443], ["O", 0.2131, 0.0213, 0.9582], ["O", 0.3879, 0.2084, 0.7178], ["B", 0.3175, 0.5223, 0.8644], ["N", 0.9161, 0.6012, 0.7647], ["N", 0.1594, 0.5151, 0.757], ["O", 0.8219, 0.2532, 0.6037], ["O", 0.8646, 0.8633, 0.4523], ["Hf", 0.7883, 0.7266, 0.5977], ["O", 0.125, 0.6178, 0.4548], ["O", 0.7643, 0.1161, 0.7613], ["N", 0.9709, 0.3222, 0.759], ["O", 0.8271, 0.8576, 0.5552], ["O", 0.9142, 0.5246, 0.8546], ["Hf", 0.8622, 0.0242, 0.544], ["Hf", 0.2683, 0.1683, 0.6689], ["Hf", 0.4882, 0.8977, 0.622], ["O", 0.4313, 0.7639, 0.6693], ["O", 0.0945, 0.9181, 0.6306], ["Hf", 0.438, 0.1249, 0.7735], ["O", 0.6207, 0.4596, 0.7226], ["Hf", 0.6726, 0.0445, 0.7053], ["N", 0.6154, 0.1275, 0.4601], ["O", 0.7079, 0.0563, 0.8564], ["O", 0.5679, 0.4824, 0.4857], ["O", 0.3937, 0.4965, 0.5653], ["Hf", 0.8343, 0.6963, 0.706], ["O", 0.766, 0.3235, 0.4818], ["O", 0.6793, 0.548, 0.8654], ["O", 0.1015, 0.3041, 0.8333], ["O", 0.7335, 0.6686, 0.4808], ["O", 0.6925, 0.0892, 0.5533], ["N", 0.6825, 0.525, 0.9506], ["Hf", 0.0588, 0.5117, 0.5629], ["O", 0.665, 0.7503, 0.7148], ["Hf", 0.5515, 0.8177, 0.7985], ["N", 0.5288, 0.9731, 0.7483], ["Hf", 0.3216, 0.9006, 0.5328], ["O", 0.3633, 0.5837, 0.9003], ["Hf", 0.9984, 0.9615, 0.6885], ["O", 0.255, 0.8106, 0.8912], ["N", 0.6381, 0.2167, 0.6911], ["Hf", 0.7887, 0.438, 0.626], ["O", 0.7341, 0.4279, 0.7941], ["O", 0.3779, 0.3911, 0.9841], ["N", 0.3913, 0.4416, 0.8386], ["O", 0.361, 0.2427, 0.5028], ["O", 0.2593, 0.265, 0.9098], ["Hf", 0.3838, 0.6191, 0.6105], ["Hf", 0.8051, 0.9956, 0.8089], ["O", 0.7326, 0.049, 0.9555], ["Hf", 0.1716, 0.655, 0.9134], ["N", 0.8767, 0.4003, 0.9714], ["Hf", 0.1427, 0.1369, 0.919], ["O", 0.4434, 0.1677, 0.8452], ["O", 0.269, 0.7671, 0.493], ["O", 0.1883, 0.537, 0.86], ["O", 0.444, 0.0087, 0.5709], ["N", 0.3979, 0.4747, 0.7431], ["O", 0.2636, 0.1991, 0.7889], ["O", 0.6199, 0.0166, 0.6407], ["N", 0.7432, 0.8155, 0.8065], ["O", 0.9888, 0.0752, 0.5865], ["Hf", 0.2265, 0.914, 0.8286], ["O", 0.1676, 0.0588, 0.861], ["Hf", 0.5268, 0.1153, 0.5214], ["Hf", 0.3437, 0.3256, 0.57], ["O", 0.1683, 0.9642, 0.5573], ["O", 0.3577, 0.9962, 0.6651]]}, "structure_after_r2scan": {"lattice_angstrom": [[10.88, 0.0, 0.0], [0.0, 10.88, 0.0], [0.0, 0.0, 30.66]], "sites_fractional": [["Si", 0.9556, 0.9807, 0.4437], ["Si", 0.3281, 0.2903, 0.4519], ["Si", 0.0107, 0.5173, 0.4538], ["Si", 0.2264, 0.7214, 0.4459], ["Si", 0.5122, 0.0142, 0.4412], ["Si", 0.7148, 0.2338, 0.4444], ["Si", 0.4808, 0.4591, 0.4439], ["Si", 0.7697, 0.7534, 0.4396], ["Si", 0.134, 0.3673, 0.4107], ["Si", 0.3746, 0.1321, 0.3988], ["Si", 0.1217, 0.8775, 0.4039], ["Si", 0.3767, 0.6172, 0.4028], ["Si", 0.6185, 0.3706, 0.3944], ["Si", 0.864, 0.1295, 0.3987], ["Si", 0.6221, 0.868, 0.3989], ["Si", 0.8829, 0.6145, 0.3974], ["Si", 0.0047, 0.2517, 0.3592], ["Si", 0.2468, 0.0006, 0.3575], ["Si", 0.0028, 0.7512, 0.3561], ["Si", 0.2468, 0.4942, 0.3587], ["Si", 0.4968, 0.2464, 0.3523], ["Si", 0.7459, 0.9979, 0.3552], ["Si", 0.4954, 0.7445, 0.3562], ["Si", 0.7498, 0.498, 0.3546], ["Si", 0.125, 0.125, 0.3105], ["Si", 0.375, 0.375, 0.3105], ["Si", 0.125, 0.625, 0.3105], ["Si", 0.375, 0.875, 0.3105], ["Si", 0.625, 0.125, 0.3105], ["Si", 0.875, 0.375, 0.3105], ["Si", 0.625, 0.625, 0.3105], ["Si", 0.875, 0.875, 0.3105], ["Si", 0.0, 0.0, 0.2661], ["Si", 0.25, 0.25, 0.2661], ["Si", 0.0, 0.5, 0.2661], ["Si", 0.25, 0.75, 0.2661], ["Si", 0.5, 0.0, 0.2661], ["Si", 0.75, 0.25, 0.2661], ["Si", 0.5, 0.5, 0.2661], ["Si", 0.75, 0.75, 0.2661], ["Si", 0.125, 0.375, 0.2218], ["Si", 0.375, 0.125, 0.2218], ["Si", 0.125, 0.875, 0.2218], ["Si", 0.375, 0.625, 0.2218], ["Si", 0.625, 0.375, 0.2218], ["Si", 0.875, 0.125, 0.2218], ["Si", 0.625, 0.875, 0.2218], ["Si", 0.875, 0.625, 0.2218], ["Si", 0.0, 0.25, 0.1774], ["Si", 0.25, 0.0, 0.1774], ["Si", 0.0, 0.75, 0.1774], ["Si", 0.25, 0.5, 0.1774], ["Si", 0.5, 0.25, 0.1774], ["Si", 0.75, 0.0, 0.1774], ["Si", 0.5, 0.75, 0.1774], ["Si", 0.75, 0.5, 0.1774], ["Si", 0.125, 0.125, 0.1331], ["Si", 0.375, 0.375, 0.1331], ["Si", 0.125, 0.625, 0.1331], ["Si", 0.375, 0.875, 0.1331], ["Si", 0.625, 0.125, 0.1331], ["Si", 0.875, 0.375, 0.1331], ["Si", 0.625, 0.625, 0.1331], ["Si", 0.875, 0.875, 0.1331], ["Si", 0.0009, 0.0035, 0.0874], ["Si", 0.2459, 0.2495, 0.088], ["Si", 0.9985, 0.5025, 0.0867], ["Si", 0.2493, 0.7493, 0.0885], ["Si", 0.5013, 0.0042, 0.0885], ["Si", 0.7468, 0.2498, 0.0892], ["Si", 0.5026, 0.5025, 0.0891], ["Si", 0.7504, 0.7496, 0.088], ["Si", 0.1185, 0.3708, 0.042], ["Si", 0.3788, 0.1317, 0.0435], ["Si", 0.1226, 0.8706, 0.0429], ["Si", 0.382, 0.6308, 0.0445], ["Si", 0.6261, 0.3775, 0.0448], ["Si", 0.8754, 0.1347, 0.0436], ["Si", 0.6303, 0.882, 0.0444], ["Si", 0.8727, 0.6283, 0.0406], ["Si", 0.9611, 0.2836, 0.9942], ["Si", 0.2728, 0.9801, 0.0048], ["Si", 0.9791, 0.7708, 0.9944], ["Si", 0.2696, 0.4839, 0.0058], ["Si", 0.4789, 0.2839, 0.9992], ["Si", 0.7788, 0.9849, 0.0008], ["Si", 0.4878, 0.7804, 0.0003], ["Si", 0.7603, 0.4858, 0.998], ["O", 0.3629, 0.7825, 0.583], ["O", 0.8295, 0.0422, 0.6852], ["O", 0.4027, 0.7472, 0.7581], ["O", 0.3744, 0.8794, 0.9843], ["Hf", 0.426, 0.859, 0.9064], ["O", 0.7473, 0.5513, 0.5677], ["O", 0.0054, 0.6167, 0.6855], ["O", 0.1271, 0.759, 0.8077], ["N", 0.1422, 0.3475, 0.5639], ["O", 0.5172, 0.7501, 0.8645], ["O", 0.8803, 0.8821, 0.9849], ["Hf", 0.7385, 0.3082, 0.74], ["Hf", 0.0635, 0.1741, 0.7725], ["O", 0.4804, 0.043, 0.9036], ["Hf", 0.6391, 0.1932, 0.6153], ["N", 0.9662, 0.4392, 0.6171], ["B", 0.1054, 0.0106, 0.5938], ["Hf", 0.0272, 0.2575, 0.6047], ["O", 0.8843, 0.8072, 0.6517], ["Hf", 0.6484, 0.148, 0.9131], ["O", 0.9754, 0.6822, 0.5855], ["Hf", 0.0689, 0.6976, 0.7514], ["O", 0.9397, 0.8349, 0.733], ["O", 0.1666, 0.7927, 0.7029], ["Hf", 0.7603, 0.6376, 0.814], ["O", 0.5399, 0.2409, 0.9543], ["O", 0.5099, 0.2447, 0.569], ["O", 0.6046, 0.3736, 0.631], ["N", 0.4291, 0.9764, 0.4858], ["O", 0.9694, 0.0439, 0.8004], ["O", 0.191, 0.6067, 0.6136], ["O", 0.5454, 0.2675, 0.7786], ["O", 0.959, 0.0488, 0.4906], ["O", 0.4448, 0.5348, 0.6644], ["N", 0.9475, 0.5031, 0.504], ["N", 0.3544, 0.2923, 0.6367], ["O", 0.5843, 0.6275, 0.7883], ["Hf", 0.8039, 0.451, 0.9073], ["Hf", 0.3329, 0.8832, 0.7185], ["O", 0.0979, 0.0883, 0.7127], ["O", 0.0999, 0.2901, 0.6667], ["Hf", 0.2526, 0.3141, 0.8446], ["N", 0.4049, 0.9466, 0.8388], ["O", 0.7406, 0.2939, 0.8929], ["B", 0.2552, 0.4878, 0.7522], ["N", 0.5374, 0.7589, 0.9486], ["O", 0.1981, 0.5547, 0.9665], ["O", 0.996, 0.1976, 0.9521], ["O", 0.1699, 0.1181, 0.6107], ["Hf", 0.956, 0.4415, 0.7983], ["Hf", 0.0026, 0.4244, 0.6934], ["O", 0.6066, 0.7768, 0.6051], ["O", 0.253, 0.9775, 0.7695], ["O", 0.8209, 0.4004, 0.6879], ["O", 0.7594, 0.6107, 0.651], ["Hf", 0.4766, 0.3496, 0.6851], ["Hf", 0.5556, 0.6069, 0.9122], ["Hf", 0.5055, 0.6328, 0.7171], ["Hf", 0.5295, 0.4432, 0.7951], ["Hf", 0.7463, 0.5024, 0.5048], ["B", 0.4311, 0.0592, 0.8617], ["Hf", 0.0695, 0.7315, 0.637], ["O", 0.0279, 0.7243, 0.9462], ["O", 0.2199, 0.0293, 0.9586], ["O", 0.3696, 0.2109, 0.7177], ["B", 0.3313, 0.5161, 0.8718], ["N", 0.8949, 0.6103, 0.7646], ["N", 0.1307, 0.5014, 0.7527], ["O", 0.8112, 0.2539, 0.6046], ["O", 0.8634, 0.8643, 0.4533], ["Hf", 0.7798, 0.73, 0.5967], ["O", 0.1207, 0.6194, 0.4551], ["O", 0.7408, 0.1183, 0.7616], ["N", 0.9424, 0.3076, 0.7494], ["O", 0.8215, 0.8607, 0.554], ["O", 0.906, 0.5316, 0.8558], ["Hf", 0.8521, 0.0268, 0.5427], ["Hf", 0.2541, 0.1641, 0.6678], ["Hf", 0.4764, 0.8963, 0.6228], ["O", 0.4227, 0.766, 0.6716], ["O", 0.0869, 0.9203, 0.6304], ["Hf", 0.4143, 0.1317, 0.7752], ["O", 0.6027, 0.4597, 0.7258], ["Hf", 0.6509, 0.0441, 0.7069], ["N", 0.614, 0.1242, 0.4617], ["O", 0.7034, 0.0622, 0.8578], ["O", 0.563, 0.4835, 0.4871], ["O", 0.3845, 0.4952, 0.5669], ["Hf", 0.8211, 0.6991, 0.7049], ["O", 0.7622, 0.3218, 0.4837], ["O", 0.6759, 0.5528, 0.8665], ["O", 0.0664, 0.3135, 0.8272], ["O", 0.7288, 0.672, 0.4808], ["O", 0.6828, 0.0887, 0.5552], ["N", 0.6829, 0.5309, 0.9522], ["Hf", 0.0493, 0.5132, 0.5646], ["O", 0.6515, 0.7485, 0.7165], ["Hf", 0.5347, 0.8232, 0.8004], ["N", 0.5068, 0.9766, 0.7497], ["Hf", 0.3152, 0.8971, 0.5331], ["O", 0.3661, 0.5862, 0.9071], ["Hf", 0.9814, 0.9607, 0.6876], ["O", 0.2503, 0.8034, 0.8927], ["N", 0.623, 0.2174, 0.6904], ["Hf", 0.7739, 0.4419, 0.6241], ["O", 0.7504, 0.4232, 0.7944], ["O", 0.3732, 0.3871, 0.987], ["N", 0.4051, 0.4405, 0.8456], ["O", 0.3552, 0.2429, 0.503], ["O", 0.2315, 0.2623, 0.9044], ["Hf", 0.3727, 0.6168, 0.6119], ["Hf", 0.7927, 0.0033, 0.8085], ["O", 0.728, 0.0473, 0.9564], ["Hf", 0.169, 0.6461, 0.9141], ["N", 0.8745, 0.3993, 0.9727], ["Hf", 0.1286, 0.1267, 0.9183], ["O", 0.4091, 0.1728, 0.8449], ["O", 0.271, 0.7601, 0.4936], ["O", 0.2011, 0.51, 0.867], ["O", 0.4336, 0.0062, 0.5713], ["N", 0.3774, 0.4795, 0.7494], ["O", 0.2425, 0.216, 0.7881], ["O", 0.6057, 0.017, 0.642], ["N", 0.7267, 0.8252, 0.8077], ["O", 0.978, 0.0711, 0.5861], ["Hf", 0.2145, 0.9073, 0.8291], ["O", 0.135, 0.0346, 0.8632], ["Hf", 0.5185, 0.1146, 0.523], ["Hf", 0.3335, 0.3247, 0.5707], ["O", 0.159, 0.9579, 0.5564], ["O", 0.3459, 0.9951, 0.6658]]}, "definitions": "The barrier for holes is the channel's valence edge less the insulator's, and that for electrons is the insulator's conduction edge less the channel's. By our own rule, the glass's valence edge passes over one filled level for every 20 anions, which in oxides usually puts it 0.2 to 0.7 eV under the highest, and with nitrogen can put it further. Its conduction edge passes over up to as many empty levels that are spread over fewer than ten atoms.", "run_times": ["r²SCAN and HSE06 on the channel's crystal in our DFT code (8 atoms): 26 s on 16 vCPUs (Intel Xeon).", "melt, quench and vibrations of the glass with PET-MAD, 6 runs (108 atoms): 950 to 2,471 s each on 4 vCPUs (AMD EPYC, Intel Xeon).", "r²SCAN relaxation of the glass in our DFT code, 6 runs (108 atoms): 266 to 826 s each on 16 vCPUs (AMD EPYC, Intel Xeon).", "levels of the glass in our DFT code, once with HSE06 and twice with dielectric-dependent PBE0, 6 runs (108 atoms): 494 to 884 s each on 16 vCPUs (AMD EPYC, Intel Xeon).", "melt and quench of the insulator on the channel with PET-MAD, 10 runs (219 atoms): 576 to 1,188 s each on 16 vCPUs (AMD EPYC, Intel Xeon).", "r²SCAN relaxation of the stack in our DFT code, 10 runs (219 atoms): 165 to 407 s each on 16 vCPUs (AMD EPYC, Intel Xeon)."]}